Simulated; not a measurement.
{"formula": "BaCaO2", "space_group": "Pnma", "property": "lattice thermal conductivity", "of": {"temperature_K": 300}, "method": {"name": "the phonons' Boltzmann equation with three-phonon, four-phonon and isotope scattering, and wave-like tunnelling between branches, on forces from r²SCAN", "program": "The DFT code, phono3py 4.13 and FourPhonon 1.3, with our own scripts for the force constants", "known_error": "In our test of r²SCAN near 300 K on 44 crystals that are bonded in three dimensions, it lay typically 13% above single crystals' measured values and 50% above polycrystals', and one in ten was off by a factor of 2."}, "notes": ["Ba and Ca are ordered here on sites with like surroundings, over which a real sample may mix them at random. The conductivity is the ordered model's. Scattering by disorder is left out, so the disordered alloy's may be several times lower, above all where it mixes unlike masses.", "The conductivity is a mean over directions, for the perfect lattice as it is at 0 K, whether or not that survives to this temperature.", "The force constants were fitted to the forces in 86 randomly displaced supercells, with Born charges found by perturbation theory with r²SCAN.", "The strongest bonds set the cubic forces' share, which says little of a loosely held atom.", "The carriers' medians are weighted by the heat that each mode carries, and that of the free path needn't be the product of the other two. These medians follow whichever modes still carry the heat, so more scattering can raise them.", "Branches are counted from the lowest at each wavevector.", "The phonons' mesh has 455 wavevectors, and a listed mode's share of the heat is that of all its equivalent wavevectors together. The modes nearest Γ also stand for the longer waves that the mesh misses, so their shares, and those of the lowest frequencies, depend on the mesh.", "Tunnelling between branches is in the conductivity, and is left out of the shares of the heat and of the medians.", "The grains' walls are taken to scatter every phonon. The values by axis within one grain have the bulk crystal's tunnelling.", "Wavevectors q are in the reciprocal axes of the conventional cell.", "The remaining notes are on the crystal's structure and ground state.", "The gap in r²SCAN is typically 20 to 30% too narrow, by our tests."], "structure": {"cell": {"a": 6.256, "b": 3.713, "c": 12.127}, "sites": [["Ba", "4c", 0.0896, 0.25, 0.1421], ["Ca", "4c", 0.413, 0.25, 0.8926], ["O", "4c", 0.1561, 0.25, 0.752], ["O", "4c", 0.2158, 0.25, 0.4817]], "relaxed_in": "r²SCAN", "starting_structure": "a calculated one from the Materials Project"}, "values": {"conductivity_W_per_m_K": 3.7, "conductivity_by_axis_W_per_m_K": {"a": 3.1, "b": 4.6, "c": 3.3}, "isotopically_pure_conductivity_W_per_m_K": 3.7, "conductivity_in_100_nm_grains_W_per_m_K": 2.7, "conductivity_by_axis_within_one_100_nm_grain_W_per_m_K": {"a": 2.2, "b": 3.8, "c": 2.1}, "frequency_below_which_heat_is_carried_in_100_nm_grains_cm-1": {"50%": 70, "90%": 308}, "percent_of_heat_by_the_lowest_three_branches_in_100_nm_grains": 43, "lattice_thermal_diffusivity_mm2_per_s": 1.8, "isochoric_heat_capacity_MJ_per_m3_K": 2.08, "heat_carriers": {"median_free_path_nm": 23, "median_speed_km_per_s": 2.5, "median_lifetime_ps": 8.2, "percent_of_heat_capacity_that_carries_half_the_heat": 1.1}, "frequency_below_which_heat_is_carried_cm-1": {"50%": 54, "90%": 244}, "percent_of_heat_by_frequency_cm-1": {"0 to 50": 44, "50 to 100": 29, "100 to 150": 7, "150 to 200": 5, "200 to 250": 5, "250 to 300": 2, "300 to 350": 2, "350 to 400": 3, "over 400": 3}, "percent_of_heat_by_branch": {"1": 15, "2": 21, "3": 19, "4": 7, "5": 4, "6": 2, "7 to 48": 31}, "modes_that_carry_the_most_heat": [{"branch": 3, "at": "q = (0, 0, 1/5)", "equivalent_wavevectors": 2, "frequency_cm-1": 31, "speed_km_per_s": 5.4, "lifetime_ps": 61, "percent_of_heat": 4.9}, {"branch": 3, "at": "q = (1/7, 0, 0)", "equivalent_wavevectors": 2, "frequency_cm-1": 44, "speed_km_per_s": 5.5, "lifetime_ps": 27, "percent_of_heat": 3.5}, {"branch": 2, "at": "q = (1/7, 0, 1/5)", "equivalent_wavevectors": 4, "frequency_cm-1": 31, "speed_km_per_s": 3.2, "lifetime_ps": 49, "percent_of_heat": 3.4}, {"branch": 2, "at": "q = (0, 1/13, 1/5)", "equivalent_wavevectors": 4, "frequency_cm-1": 25, "speed_km_per_s": 2.9, "lifetime_ps": 60, "percent_of_heat": 3.0}, {"branch": 2, "at": "q = (1/7, 1/13, 1/5)", "equivalent_wavevectors": 8, "frequency_cm-1": 36, "speed_km_per_s": 2.9, "lifetime_ps": 26, "percent_of_heat": 2.6}, {"branch": 3, "at": "q = (0, 1/13, 0)", "equivalent_wavevectors": 2, "frequency_cm-1": 35, "speed_km_per_s": 4.9, "lifetime_ps": 26, "percent_of_heat": 2.4}, {"branch": 3, "at": "q = (0, 1/13, 1/5)", "equivalent_wavevectors": 4, "frequency_cm-1": 43, "speed_km_per_s": 4.6, "lifetime_ps": 16, "percent_of_heat": 2.0}, {"branch": 4, "at": "q = (1/7, 0, 1/5)", "equivalent_wavevectors": 4, "frequency_cm-1": 50, "speed_km_per_s": 5.0, "lifetime_ps": 11, "percent_of_heat": 1.9}], "heat_capacity_weighted_anharmonic_linewidth_percent_of_frequency": 2.8, "cubic_forces_at_classical_thermal_displacements_percent_of_harmonic": 17, "four_phonon_percent_of_heat_carrying_phonons_scattering": 8, "tunnelling_percent_of_conductivity": 10}, "ground_state": {"method": "r²SCAN", "program": "dft", "energy_above_hull_meV_per_atom": 59, "magnetic_order": "none"}, "notes_on_the_results": {"notes": ["The conductivity would be 8% higher without four-phonon scattering, and 1% lower in the relaxation-time approximation.", "Our own correction for the longest sound waves, which phono3py's mesh samples poorly, gives 12% of the conductivity.", "Tunnelling isn't calculated again for the mean values without four-phonon scattering, with one isotope of each element and in grains, but is held at 0.36 W/(m K).", "By the fitted force constants, the lowest optical mode at Γ is 50 cm⁻¹, moving the atoms mostly along b, with 89% of its kinetic energy on Ba; and the lowest mode of the waves that double the cell, at q = (0, 0, 1/2), is 31 cm⁻¹, moving the atoms mostly along b, with 71% of its kinetic energy on Ba, 16% on Ca and 14% on O. Under 40 cm⁻¹ the fit can be off by tens of cm⁻¹, and can hide a weak instability.", "A separate calculation of its harmonic spectrum, by frozen waves, found no imaginary mode at its own wavevectors."]}, "run_times": {"this_property": ["Drawing of randomly displaced supercells: 2 s on 4 vCPUs (AMD EPYC).", "r²SCAN single point, 56 runs: from 13 s (48 atoms, 4 k-points) to 33 s (80 atoms, 2 k-points) on 4 vCPUs (AMD EPYC), summing to 21 min.", "r²SCAN single point, 34 runs: from 8 s (64 atoms, 4 k-points) to 21 s (80 atoms, 4 k-points) on 16 vCPUs, summing to 7.5 min.", "r²SCAN DFPT permittivity and Born charges with their ground state (16 atoms, 30 k-points, further k-points of its own for the field's response): 13 s on 16 vCPUs (AMD EPYC).", "phono3py and FourPhonon, phonon Boltzmann transport with three-phonon scattering and randomly sampled four-phonon processes, after a fit of force constants to given forces (16 atoms, 455 three-phonon q-points): 3.3 min on 16 vCPUs (AMD EPYC).", "Together these used 4.4 vCPU-hours."]}}